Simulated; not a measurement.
{"formula": "PbCd2NpO6", "space_group": "R3", "property": "magnetic ground state among collinear orders", "method": {"name": "r²SCAN", "program": "dft", "known_error": "On compounds of Ce, Yb and the actinides in our tests, it told rightly whether a magnet has a net moment or is an antiferromagnet in 29 of 41, and gave moments to 30 of 43 that have no magnetic order."}, "notes": ["The moments are spins alone, and a site's is that within a sphere whose radius is about 0.4 of its atom's shortest bond.", "A label such as O1 counts that element's sites, in the structure's order.", "The values with spin–orbit coupling rest on a further run, with no atom moved and the spins started along c. All the others leave it out. A small change in an actinide's spin doesn't show that the coupling matters little.", "A partly filled 5f shell has several states in r²SCAN, and a calculation can end in one that is up to 0.1 eV per atom above the lowest, with another gap and another ranking of the magnetic orders.", "The moments on neptunium are the spins alone, without the orbital moment, which opposes the spin and is usually as large or larger. The real moments on neptunium, and their order, may be quite different, or they may vanish.", "r²SCAN puts the filled 5f levels of neptunium too high and the empty ones too low, so the real gap may be much wider than r²SCAN's, as it was by 1.5 to 2 eV in our tests of three dioxides.", "With spin–orbit coupling a gap in r²SCAN is usually too narrow, so it needn't be nearer the real one than the gap without."], "caution": "Some of these results are doubtful; see the notes after them.", "values": {"magnetic_order": "antiferromagnetic", "kind_of_order_is_decided_in_this_method": true, "net_moment_μB_per_formula_unit": 0.0, "site_moments_μB": {"Np": [1.06, -1.06], "O1": [0.04, -0.04], "O2": [0.04, -0.04]}, "with_spin_orbit": {"sizes_of_spin_moments_μB": {"Np": 0.98}}, "without_it_on_the_same_k_points": {"sizes_of_spin_moments_μB": {"Np": 1.06}}, "list_of_orders": [{"order": "the ground state's order (spins opposed in 2/3 of the Np–Np pairs at 5.79 Å and 1/3 at 6.18 Å)", "energy_meV_per_magnetic_atom": -0.8}, {"order": "spins opposed in none of the Np–Np pairs at 5.79 Å and all at 6.18 Å", "energy_meV_per_magnetic_atom": -0.8}, {"order": "parallel spins", "energy_meV_per_magnetic_atom": 0}, {"order": "spins opposed in 2/3 of the Np–Np pairs at 5.79 Å and 2/3 at 6.18 Å", "energy_meV_per_magnetic_atom": 0.1}]}, "structure": {"cell": {"a": 5.792, "c": 15.592}, "sites": [["Pb", "3a", 0, 0, 0], ["Cd", "3a", 0, 0, 0.2118], ["Cd", "3a", 0, 0, 0.7259], ["Np", "3a", 0, 0, 0.5154], ["O", "9b", 0.0318, 0.3511, 0.1135], ["O", "9b", 0.0609, 0.6782, 0.2667]], "relaxed_in": "r²SCAN", "starting_structure": "a calculated one from the Alexandria database"}, "ground_state": {"method": "r²SCAN", "program": "dft", "energy_above_hull_meV_per_atom": 52}, "notes_on_the_results": {"notes": ["By their coarse meshes of k-points, the list's energies can be several meV off.", "The lowest orders that were compared lie within 1 meV per magnetic atom of each other, so in this method the crystal would order only below about 10 K, if at all, unless other pairs of spins couple more strongly.", "Spins are opposed in 2/3 of the Np–Np pairs at 5.79 Å and in 1/3 at 6.18 Å. The spins form alternating (101) layers, 4.8 Å apart.", "This is the lowest state found from five collinear starts. The list's distances and energies, per Np, are from rougher runs with fewer k-points, on the structure relaxed from parallel spins. With the full k-points, and relaxed only where that promised a gain, this state lies 0.8 meV per Np below parallel spins. Relaxing this order promised next to no gain, so its structure is the one to which the parallel start relaxed. The list leaves out the state without moments, which lies at +661."]}}